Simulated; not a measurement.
{"formula": "LiPb2InO6", "space_group": "R3", "property": "refractive index and optical absorption", "method": {"name": "r²SCAN by independent particles, moved to HSE06's gap, without excitons, local fields, phonons or spin–orbit coupling", "program": "dft", "known_error": "In our tests on 54 crystals with direct gaps over 1.2 eV, it missed the refractive index measured below the gap by 3% on average, while Abbe numbers were about a quarter too high, and absorption near the edge was often only half the measured."}, "notes": ["If p, d or f levels of Pb form a band edge, spin–orbit coupling mixes them, which can brighten a weak or forbidden transition, though not one that parity forbids, and can shrink the spread between polarisations.", "The onsets share the error of HSE06's gap. In our tests on 31 oxides and halides of Zn, Cd, Ga, In, Ge, Sn or Sb, HSE06's gap was nearly always narrower than the measured one, by 0.55 eV on average.", "The remaining notes are on the crystal's structure and ground state.", "The gap of an oxide of Zn, Cd, In or tetravalent Sn in r²SCAN is often half the real one."], "caution": "Some of these results are doubtful; see the notes after them.", "structure": {"cell": {"a": 5.512, "c": 14.606}, "sites": [["Li", "3a", 0, 0, 0], ["Pb", "3a", 0, 0, 0.2182], ["Pb", "3a", 0, 0, 0.7169], ["In", "3a", 0, 0, 0.5046], ["O", "9b", 0.002, 0.2965, 0.6102], ["O", "9b", 0.0018, 0.7018, 0.1117]], "relaxed_in": "r²SCAN", "starting_structure": "a calculated one from the Alexandria database"}, "values": {"refractive_index_at_long_wavelengths": 2.31, "electronic_permittivity": 5.35, "refractive_index_at_589_nm": 2.65, "refractive_index_at_589_nm_by_polarisation": {"across c": 2.63, "along c": 2.69}, "birefringence_at_long_wavelengths": 0.069, "birefringence_at_589_nm": 0.063, "abbe_number": null, "onset_of_direct_absorption_at_1_per_μm_eV": 1.9, "onset_above_band_gap_eV": 0.27, "onset_of_direct_absorption_at_10_per_μm_eV": 2.55, "direct_absorption_at_589_nm_per_μm": 2.5, "efficiency_of_an_ideal_solar_cell_0.5_μm_thick_by_direct_absorption_percent": 21.1}, "ground_state": {"method": "r²SCAN", "program": "dft", "energy_above_hull_meV_per_atom": 10, "magnetic_order": "none"}, "notes_on_the_results": {"notes": ["Every transition is moved up by 0.68 eV, which makes the least direct gap 1.68 eV, as in HSE06. The band gap in HSE06 is 1.63 eV, and without phonons nothing is absorbed between the two.", "The transition across r²SCAN's least direct gap, at Γ, is weak: its Kane energy 2|p|²/m is 0.01 eV, as a mean over polarisations (0.02 across c and 0.00 along c). That is summed over the 2 transitions within about 0.03 eV of the lowest. The first transition at that point whose mean Kane energy is 1 eV or more lies 0.43 eV higher.", "Some polarisation reaches 1 per μm at 1.87 eV, and at 2.01 eV all of them do, a spread of 0.14 eV. By axis, it is first reached at 1.87 eV across c and 2.01 eV along c.", "Up to 9 eV, the mean ε₂, smoothed by 0.1 eV, has peaks of 4.6 at 4.8 eV, 4.3 at 7.3 eV and 4.7 at 8.6 eV.", "Light of 589 nm lies above the direct gap, so the index there is the real part of a complex one, which we haven't tested and which can change fast with the wavelength. The mean index rises by 0.0724 from 656 to 486 nm, for an Abbe number of 22.8, which doesn't count, since the crystal absorbs at or near those wavelengths.", "Sunlight (AM1.5G) offers 24.6 mA/cm² above the band gap of 1.63 eV, of which a film 500 nm thick on a mirror, with no reflection at its front, absorbs 17.3 by direct transitions. With only the radiative loss of a perfect absorber with that gap, a film's efficiency would be 21.1%."]}, "run_times": {"this_property": ["HSE06 single point with band energies (10 atoms, 5×5×5 k-mesh, bands at 5 k-points): 44 s on 16 vCPUs (Intel Xeon).", "r²SCAN single point with independent-particle optics (10 atoms, 320 k-points, 69 bands, k·p interpolation between the k-points): 38 s on 4 vCPUs (Intel Xeon).", "r²SCAN single point with independent-particle optics (10 atoms, 320 k-points, 1 k-point for the optics, 14 empty bands): 18 s on 4 vCPUs (Intel Xeon).", "Together these used 15 vCPU-minutes."]}}